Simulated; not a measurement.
{"material": "amorphous Si₁O₀.₄₄N₁.₀₄ on GaSb", "family": "amorphous insulators on silicon, germanium and other cubic channels", "design": {"channel": "GaSb", "host": "Si", "guest": null, "share": 0.5, "nitrogen": 0.7}, "what": "band alignment of amorphous Si₁O₀.₄₄N₁.₀₄ and GaSb(001), as the mean of 10 stacks", "method": "A stack is periodic, with two abrupt interfaces on GaSb(001), and has no native oxide, interlayer, hydrogen or fixed charge. Both of the channel's faces end in Ga. The insulator has just enough extra anions to take the electrons of the faces' cut bonds. The insulator was melted and quenched between the faces by the learned potential PET-MAD, with every mass set to 25 u, under restraints that keep the channel whole, its back bonds free of anions, the anions apart and the film unpolarised. Then r²SCAN relaxed it for up to about eight steps at one k-point, with the channel's inner planes held, and lined up the two sides by the potentials at their atoms. The insulator's edges are medians over 5 cells of the glass alone, which PET-MAD quenched and r²SCAN relaxed. They are from PBE0 with 1/ε∞ of exact exchange, in one snapshot of PET-MAD's zero-point and 300 K vibrations. The channel's edges are HSE06's at r²SCAN's lattice, with the valence edge raised as spin–orbit coupling raises r²SCAN's. The code is our DFT code, but for the channel's lattice and spin–orbit shift and the glass's ε∞, which are VASP's. The optical permittivity is from r²SCAN in VASP.", "check_against_measurements": {"summary": "This method failed its check, against internal photoemission from one group on 12 channels and photoemission from seven groups on silicon. Between channels, a change in the insulator's conduction edge over the channel's valence edge was 0.68 eV off (root mean square), where 0.5 was allowed and predicting no change gives 0.70. A change of insulator was 0.69 eV off for electrons, against 0.64, and 0.87 for holes, against 0.92. Without silica, both were about twice as far off as predicting no change. Against internal photoemission, the conduction edges of insulators other than silica lay 0.5 eV too low on silicon, on average, and 0.5 eV too high on germanium. Barriers for holes were 0.7 eV too high on average, and Al₂O₃'s and HfO₂'s on silicon 0.9 to 2.3 eV too high. Nine of the alloy channels weren't compared, SiGe among them. The channel's gap, which the barrier for electrons subtracts, is unchecked, as are the density, the permittivity and the bonds.", "properties": {}}, "caveats": ["The potential feels no long-range field, and it sets where the ions near the interface end up, and so the interface's dipole. Melting eight pairs again in r²SCAN moved their mean barriers by up to 0.7 eV, and the standard errors leave that out.", "A stack has a gap if r²SCAN gives it over 0.3 eV at its one k-point. The others are averaged in, and the mean is unsound if they are the majority.", "By our own rule, a cell is partly crystallised if its cations' strongest Bragg peak is over half a perfect crystal's. Glassy ones have 0.15 to 0.4 of it, and some lie between.", "The hybrid's gaps of these glasses can miss those of real films by about 2 eV either way. Silica's is 9.9 eV against a measured 8.9 (Afanas'ev and Stesmans, 2000)."], "percent_of_stacks_with_a_gap": 20.0, "channel_gap_ev": 0.516, "values": {"electron_barrier_ev": null, "hole_barrier_ev": null, "insulator_gap_ev": 5.788, "density_g_cm3": 2.609, "optical_permittivity": 3.225}, "standard_errors_of_sampling": {"electron_barrier_ev": 0.299, "hole_barrier_ev": 0.219, "insulator_gap_ev": 0.233, "density_g_cm3": 0.05, "optical_permittivity": 0.064}, "standard_deviation_between_stacks_ev": 0.682, "with_the_glass_edges_from": {"r2scan": {"electron_barrier_ev": null, "hole_barrier_ev": null}, "hse06": {"electron_barrier_ev": null, "hole_barrier_ev": null}, "dielectric_dependent_pbe0_at_rest": {"electron_barrier_ev": null, "hole_barrier_ev": null}}, "partly_crystallised_but_counted_with_the_rest": {"stacks": "0 of 10", "cells_of_the_glass": "0 of 5"}, "definitions": "The barrier for holes is the channel's valence edge less the insulator's, and that for electrons is the insulator's conduction edge less the channel's. By our own rule, the glass's valence edge passes over one filled level for every 20 anions, which in oxides usually puts it 0.2 to 0.7 eV under the highest, and with nitrogen can put it further. Its conduction edge passes over up to as many empty levels that are spread over fewer than ten atoms.", "notes_on_the_results": {"why_null": "Most of this design's stacks have no gap, so charge can cross their interfaces and pin the line-up. The mean barriers are left null, as are those of each stack with no gap."}, "run_times": ["r²SCAN and HSE06 on the channel's crystal in our DFT code (8 atoms): 64 s on 16 vCPUs (AMD EPYC).", "melt, quench and vibrations of the glass with PET-MAD, 6 runs (129 atoms): 2,822 to 3,154 s each on 4 vCPUs (AMD EPYC).", "r²SCAN relaxation of the glass in our DFT code, 5 runs (129 atoms): 83 to 142 s each on 16 vCPUs (AMD EPYC, Intel Xeon).", "levels of the glass in our DFT code, once with HSE06 and twice with dielectric-dependent PBE0, 5 runs (129 atoms): 141 to 441 s each on 16 vCPUs (AMD EPYC, Intel Xeon).", "r²SCAN relaxation of the glass in our DFT code, with no result: 363 s on 16 vCPUs (Intel Xeon).", "melt and quench of the insulator on the channel with PET-MAD, 10 runs (293 atoms): 664 to 1,988 s each on 16 vCPUs (AMD EPYC, Intel Xeon).", "r²SCAN relaxation of the stack in our DFT code, 10 runs (293 atoms): 359 to 579 s each on 16 vCPUs (AMD EPYC, Intel Xeon)."]}